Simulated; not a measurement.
{"formula": "Sc4NiZnGa2", "space_group": "R-3m", "property": "orbital make-up of the electronic states", "method": {"name": "r²SCAN, with Löwdin's projections of the states", "program": "our DFT code", "known_error": "In our tests on 61 crystals, our DFT code and VASP agreed within 0.05 eV on a centre and 1 point on a share nine times in ten, but another choice of orbitals often changes a share by 10 to 60% of itself, and typically moves a centre by 0.1 eV, or by 0.3 for an early metal's d and 0.7 for a metal's p."}, "notes": ["Our DFT code projects the states on free atoms' orbitals, made orthogonal by Löwdin's method, and our own script averages over energy, so counts and shares are approximate.", "A shell's centre is the mean energy of the middle 80% of its filled states, over all its element's atoms, and its marks are the means around their 10% and 90% points. Its count includes its share of the bonds, so a formally empty shell has one too.", "In our tests against measurement (in arXiv:1505.05245 and arXiv:2007.11150), r²SCAN put the d states of Zn and Cd 1.6 to 3.2 eV too high.", "Energies are from the Fermi level, and states are counted down to −12 eV, or −17 for Sc 3d, Zn 3d, Ga 4s and Ga 4p. A shell may have gaps between its marks, so its centre is a mean and needn't be a level. Weight in a distant band can pull a mark far out, and the centre too.", "Densities of states are of both spins, and are converged to about 5%, except beside narrow peaks and in dips. Those at the Fermi level are averaged over about 0.1 eV, so beside a steep edge they take in its tail.", "The rest of the states lies in shells that aren't named, such as most elements' outer s, or in no orbital, as between the atoms. Most metals' empty p shells aren't projected on, so their neighbours' counts and shares take in part of that weight.", "The d shell of Sc is wide enough to take in part of the neighbours' states, so its weight in the filled states and at the Fermi level can be too high."], "structure": {"cell": {"a": 4.664, "c": 22.715}, "sites": [["Sc", "6c", 0, 0, 0.1206], ["Sc", "6c", 0, 0, 0.3716], ["Ni", "3a", 0, 0, 0], ["Zn", "3b", 0, 0, 0.5], ["Ga", "6c", 0, 0, 0.2474]], "relaxed_in": "r²SCAN", "starting_structure": "a calculated one from the Alexandria database"}, "values": {"filled_shells": {"Sc 3d": {"electrons_per_atom": 1.9, "centre_eV": -1.91, "lower_mark_eV": -5.0, "upper_mark_eV": -0.3}, "Ni 3d": {"electrons_per_atom": 8.9, "centre_eV": -1.93, "lower_mark_eV": -2.5, "upper_mark_eV": -1.0}, "Zn 3d": {"electrons_per_atom": 9.9, "centre_eV": -7.48, "lower_mark_eV": -7.6, "upper_mark_eV": -7.3}, "Ga 4s": {"electrons_per_atom": 1.3, "centre_eV": -6.75, "lower_mark_eV": -8.0, "upper_mark_eV": -3.9}, "Ga 4p": {"electrons_per_atom": 2.9, "centre_eV": -2.36, "lower_mark_eV": -4.8, "upper_mark_eV": -0.7}}, "states_at_the_fermi_level_per_eV_per_atom": 0.47, "mean_states_per_eV_per_atom_in_ranges_from_the_fermi_level": {"−1.5 to 0 eV": 0.6, "−0.3 to 0 eV": 0.53, "0 to 0.3 eV": 0.51, "0 to 1.5 eV": 0.86}, "shares_at_the_fermi_level_percent": {"Sc 3d": 65, "Ni 3d": 14, "Ga 4p": 9, "Ga 4s": 1, "the rest": 12}, "states_at_the_fermi_level_per_eV_per_atom_of_its_element": {"Sc 3d": 0.61, "Ni 3d": 0.52, "Zn 3d": 0.01, "Ga 4s": 0.012, "Ga 4p": 0.17}}, "ground_state": {"method": "r²SCAN", "program": "our DFT code", "energy_above_hull_meV_per_atom": 27, "magnetic_order": "none"}, "notes_on_the_results": {"notes": ["Within 1.5 eV of the Fermi level the density of states, per eV and atom and averaged over about 0.1 eV, is highest (1.34) at +1.20 eV. Within 1.5 eV of the Fermi level it is lowest (0.35) at +0.75 eV."]}, "run_times": {"this_property": ["Our DFT code, r²SCAN single point with density of states (8 atoms, 9×9×9 k-mesh, 17×17×17 k-mesh for the density of states): 24 s on 16 vCPUs (AMD EPYC)."]}}